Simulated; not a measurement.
{"material": "amorphous SiO₂/largely crystalline HfO₂ with an oxide layer of 75% Mg and 25% Sr", "family": "dipole layers between amorphous silica and largely crystalline hafnia", "design": {"dopant": "Sr", "codopant": "Mg", "share": 75}, "added_cations_1e14_per_cm2": {"Mg": 5.44, "Sr": 1.81}, "method": "Learned potentials made this structure. NEP89 quenched the two films, and PET-MAD relaxed them, and then, with every mass set to 25 u, melted the middle of the stack at 5000 K, held it at 3200 K for 4.5 ps, cooled it to 1400 K in 9 ps and then to 100 K, and relaxed it. r²SCAN at 500 eV (PAW, Γ point, dipole correction) then relaxed it for up to 12 steps, towards 0.12 eV/Å. Atoms tagged 0 stayed where the potentials put them, and those tagged 2 moved as one body. The undoped stacks' and crystalline oxides' values were calculated beforehand in the DFT code, with the same PAW files. A threshold shift is the vacuum step of a blank, which is the same stack with a layer of HfO₂, less this stack's.", "check_against_measurements": "This method missed its check: for six elements, differences between mean shifts were 0.32 V off, where 0.25 was allowed and predicting no change gives 0.44. That supports a large change's direction, and not its size. The other quantities are unchecked. Measured with Sr alone, in other stacks: the most negative of five caps of unknown dose (Kirsch et al., Applied Physics Letters, 2008), whose shifts were 0.25 to 0.6 V in size (Sivasubramani et al., VLSI Symposium 2007).", "limits": "There is no silicon channel, gate metal or fixed charge, and the layer was put at the interface by hand. The potentials have no explicit long-range electrostatics. PET-MAD's energies favour large dipoles more than r²SCAN's do, so it probably exaggerates differences between layers. The slab's free faces can set its gap. The melt's height is fixed by an assumed volume for each oxide, which the added thickness mostly repeats.", "note": "This is one small glass. Its step scatters from glass to glass by 0.6 to 1.2 V, depending on the layer, so only the mean of many is a prediction. A state's shares are as the DFT code divides it among the atoms, and another division would give other shares.", "zero_of_the_shifts": "The blank only adds HfO₂ to HfO₂, which should shift nothing, yet its vacuum step lies 0.26 ± 0.05 V from that of the stack with no layer, for an unknown cause. So the zero of these shifts is unsure by about that much, and those from the blank were mostly more negative than the measured ones.", "threshold_shift_of_all_cells_V": {"mean": -0.595, "standard_error": 0.08, "cells": 128, "mean_from_the_stack_with_no_layer": -0.33}, "r2SCAN": {"vacuum_step_hafnia_less_silica_eV": -1.206, "slab_gap_eV": 4.209, "highest_filled_state_shares": {"O": 0.95, "Si": 0.01, "Hf": 0.03, "Mg": 0.01, "Sr": 0.0}, "lowest_empty_state_shares": {"O": 0.39, "Si": 0.0, "Hf": 0.61, "Mg": 0.0, "Sr": 0.0}, "threshold_shift_V": -0.16, "largest_force_left_eV_per_angstrom": 0.136, "dopants": {"Mg": {"effective_coordination_number": 4.71, "oxygen_bond_angstrom": 2.061, "share_of_its_oxygens_on_Si": 0.45, "share_of_its_oxygens_on_Hf": 0.82}, "Sr": {"effective_coordination_number": 5.12, "oxygen_bond_angstrom": 2.554, "share_of_its_oxygens_on_Si": 0.82, "share_of_its_oxygens_on_Hf": 0.36}}, "Si_O_Si_bridges": 42, "oxygens_on_one_Si": 13, "O_O_bonds": 0}, "structure_from_the_learned_potentials": {"cell_angstrom": [10.5, 10.5, 28.0], "elements": "O O O O O Si Si O Si Si Si Si O O O O O O Si O O O Si O Si Si O Si Si O O O O O O Si O O O O Si O O O O Si Si Si O O O Si Si Si O O O O O O O Si O O O Si O O Si Si O O Hf O O O Hf Hf O O O O Hf O O Hf O O Hf O Hf O O O Hf O O O O O Hf Hf O O O O O O O Hf O O O O O O O Hf Hf Hf Hf O O O O O Hf O O Hf Hf O O Hf Hf O O Hf Hf O Hf Hf O O O O O Mg Mg O Mg Mg Sr O Mg Mg O O Sr O", "tags": "0001110111010010110000111011001110100011000101001010110000100111100011111221121121211121112222111222211222222112111211222111222222121121121112211111111111111111", "positions_angstrom": [[0.65, 7.372, 8.476], [7.923, 1.244, 8.704], [8.606, 9.774, 5.691], [10.323, 1.233, 15.745], [2.951, 6.088, 11.1], [7.99, 6.573, 9.809], [7.054, 9.508, 6.134], [6.773, 6.303, 10.955], [8.297, 2.814, 9.079], [4.568, 3.307, 11.645], [3.577, 5.791, 7.066], [4.668, 0.254, 11.062], [9.646, 9.429, 7.999], [1.666, 3.479, 5.139], [8.966, 7.868, 10.026], [0.365, 2.667, 7.237], [0.088, 3.531, 12.237], [10.011, 6.667, 15.592], [6.63, 6.561, 6.869], [2.725, 1.775, 6.761], [2.504, 6.864, 6.467], [7.392, 6.573, 8.314], [3.521, 3.582, 14.372], [0.982, 1.394, 11.136], [7.374, 4.666, 11.266], [6.426, 0.661, 8.442], [5.535, 0.214, 9.712], [0.472, 2.956, 10.78], [10.016, 9.482, 6.431], [9.395, 3.806, 5.366], [9.75, 2.693, 9.769], [8.244, 4.76, 12.739], [6.561, 8.979, 14.571], [0.58, 0.2, 6.248], [7.877, 10.078, 12.677], [1.262, 1.297, 7.25], [8.175, 3.65, 7.68], [7.003, 2.709, 5.44], [7.257, 3.333, 10.228], [4.067, 3.845, 10.225], [0.353, 3.848, 6.091], [1.536, 0.612, 8.679], [5.041, 6.431, 7.158], [5.249, 9.742, 12.248], [3.737, 4.37, 6.32], [10.409, 10.125, 15.608], [5.783, 1.675, 5.749], [3.136, 2.977, 5.755], [8.743, 5.233, 10.276], [4.432, 2.27, 5.022], [1.102, 9.399, 16.537], [7.929, 3.869, 6.093], [2.831, 4.931, 10.031], [1.589, 0.175, 10.226], [6.676, 9.743, 7.707], [6.801, 7.912, 5.964], [5.627, 1.62, 7.384], [6.175, 0.134, 5.308], [5.074, 4.106, 14.437], [0.434, 5.36, 6.707], [0.163, 8.031, 6.014], [10.231, 8.508, 9.206], [0.609, 9.364, 10.302], [4.878, 1.729, 11.621], [3.106, 10.335, 10.757], [0.928, 6.899, 6.92], [2.892, 5.455, 8.498], [7.207, 5.324, 5.982], [6.464, 10.15, 13.424], [9.396, 3.702, 13.322], [1.525, 3.932, 10.098], [2.73, 4.858, 14.941], [4.909, 5.779, 15.591], [1.493, 0.231, 20.965], [10.237, 8.336, 22.975], [4.904, 9.678, 16.676], [8.465, 0.07, 18.854], [3.24, 1.648, 21.448], [5.935, 4.1, 12.096], [1.272, 4.033, 17.374], [6.741, 0.278, 22.92], [3.961, 7.343, 14.92], [10.238, 6.896, 21.451], [9.089, 9.291, 16.255], [3.185, 9.433, 18.571], [10.289, 2.454, 17.344], [4.988, 8.011, 21.161], [10.211, 9.384, 18.813], [10.251, 7.774, 17.266], [4.607, 4.44, 17.148], [4.989, 9.484, 22.55], [8.5, 5.482, 20.966], [3.239, 0.279, 22.921], [8.486, 8.008, 21.164], [3.21, 2.831, 17.664], [1.648, 1.492, 17.512], [6.726, 1.322, 19.348], [6.735, 8.337, 22.978], [4.989, 2.762, 21.158], [6.741, 5.527, 22.92], [4.99, 4.234, 22.548], [1.692, 5.537, 18.826], [6.637, 6.695, 19.44], [10.242, 5.528, 22.925], [3.24, 5.529, 22.923], [3.24, 8.338, 22.976], [8.5, 0.231, 20.966], [1.492, 5.481, 20.966], [10.242, 0.276, 22.923], [8.287, 5.624, 18.894], [8.396, 1.474, 17.421], [8.49, 2.76, 21.163], [3.266, 6.696, 19.364], [6.862, 9.443, 18.315], [3.209, 4.166, 19.154], [1.489, 8.009, 21.164], [10.268, 6.44, 19.159], [4.95, 5.575, 18.868], [3.238, 6.899, 21.45], [6.737, 6.898, 21.451], [1.49, 9.484, 22.55], [7.209, 3.568, 15.793], [6.662, 4.277, 18.875], [8.994, 4.131, 17.664], [4.994, 0.235, 20.965], [10.241, 3.087, 22.972], [8.49, 9.483, 22.55], [6.738, 3.088, 22.974], [1.492, 2.759, 21.161], [1.492, 4.233, 22.55], [1.522, 10.475, 18.803], [3.242, 3.087, 22.975], [5.086, 7.044, 17.324], [6.89, 2.823, 17.542], [6.739, 1.65, 21.45], [10.224, 1.513, 19.226], [8.559, 2.323, 13.381], [8.493, 4.233, 22.55], [4.988, 0.067, 18.669], [5.085, 1.726, 17.353], [6.569, 8.284, 16.554], [10.241, 1.646, 21.448], [4.991, 5.484, 20.964], [3.379, 1.42, 19.283], [6.824, 6.469, 15.359], [3.355, 2.308, 15.383], [9.945, 4.216, 14.746], [6.695, 2.949, 13.982], [8.449, 5.206, 15.786], [1.65, 6.814, 17.238], [3.271, 8.24, 16.808], [0.986, 5.307, 15.63], [4.436, 7.199, 12.418], [10.416, 9.793, 14.026], [9.425, 0.649, 13.048], [4.701, 0.842, 15.584], [3.358, 3.358, 12.76], [8.259, 7.071, 17.489], [8.784, 7.907, 13.773], [5.984, 1.034, 14.138]]}, "structure_after_r2SCAN": {"cell_angstrom": [10.5, 10.5, 28.0], "elements": "O O O O O Si Si O Si Si Si Si O O O O O O Si O O O Si O Si Si O Si Si O O O O O O Si O O O O Si O O O O Si Si Si O O O Si Si Si O O O O O O O Si O O O Si O O Si Si O O Hf O O O Hf Hf O O O O Hf O O Hf O O Hf O Hf O O O Hf O O O O O Hf Hf O O O O O O O Hf O O O O O O O Hf Hf Hf Hf O O O O O Hf O O Hf Hf O O Hf Hf O O Hf Hf O Hf Hf O O O O O Mg Mg O Mg Mg Sr O Mg Mg O O Sr O", "tags": "0001110111010010110000111011001110100011000101001010110000100111100011111221121121211121112222111222211222222112111211222111222222121121121112211111111111111111", "positions_angstrom": [[0.65, 7.372, 8.476], [7.923, 1.244, 8.704], [8.606, 9.774, 5.691], [9.925, 0.711, 14.928], [3.064, 5.744, 11.114], [8.008, 6.586, 9.796], [7.054, 9.508, 6.134], [6.82, 6.404, 10.971], [8.247, 2.819, 9.072], [4.493, 3.262, 11.466], [3.577, 5.791, 7.066], [4.669, 0.31, 11.035], [9.646, 9.429, 7.999], [1.666, 3.479, 5.139], [9.008, 7.856, 10.036], [0.365, 2.667, 7.237], [-0.002, 3.545, 12.171], [9.663, 6.135, 15.0], [6.63, 6.561, 6.869], [2.725, 1.775, 6.761], [2.504, 6.864, 6.467], [7.392, 6.573, 8.314], [3.148, 2.972, 13.894], [0.837, 1.358, 11.124], [7.261, 4.681, 11.212], [6.426, 0.661, 8.442], [5.485, 0.253, 9.668], [0.419, 2.925, 10.736], [10.016, 9.482, 6.431], [9.395, 3.806, 5.366], [9.684, 2.71, 9.749], [8.11, 4.598, 12.708], [6.29, 8.38, 14.088], [0.58, 0.2, 6.248], [7.795, 9.782, 12.507], [1.262, 1.297, 7.25], [8.175, 3.65, 7.68], [7.003, 2.709, 5.44], [7.162, 3.362, 10.171], [4.036, 3.56, 9.949], [0.353, 3.848, 6.091], [1.536, 0.612, 8.679], [5.041, 6.431, 7.158], [5.151, 9.625, 12.058], [3.737, 4.37, 6.32], [10.278, 9.606, 14.959], [5.783, 1.675, 5.749], [3.136, 2.977, 5.755], [8.7, 5.225, 10.287], [4.432, 2.27, 5.022], [0.883, 8.971, 16.021], [7.929, 3.869, 6.093], [2.844, 4.726, 9.935], [1.557, 0.207, 10.229], [6.676, 9.743, 7.707], [6.801, 7.912, 5.964], [5.627, 1.62, 7.384], [6.175, 0.134, 5.308], [4.73, 3.365, 14.017], [0.434, 5.36, 6.707], [0.163, 8.031, 6.014], [10.256, 8.516, 9.199], [0.661, 9.342, 10.278], [5.126, 1.74, 11.686], [3.085, 10.534, 10.771], [0.928, 6.899, 6.92], [2.892, 5.455, 8.498], [7.207, 5.324, 5.982], [6.384, 9.76, 13.232], [9.184, 3.381, 13.1], [1.474, 3.834, 9.974], [2.444, 4.25, 14.592], [4.471, 5.173, 15.088], [1.048, -0.196, 20.399], [9.792, 7.909, 22.409], [4.434, 9.084, 16.134], [8.07, -0.261, 18.292], [2.795, 1.221, 20.882], [5.702, 4.315, 11.876], [0.901, 3.6, 16.866], [6.296, -0.149, 22.353], [3.6, 6.808, 14.472], [9.793, 6.469, 20.885], [8.934, 8.767, 15.466], [2.745, 9.04, 18.079], [9.804, 2.136, 16.469], [4.544, 7.584, 20.595], [9.745, 8.968, 18.131], [9.84, 7.335, 16.668], [4.373, 3.761, 16.676], [4.544, 9.057, 21.984], [8.055, 5.056, 20.399], [2.794, -0.148, 22.355], [8.041, 7.582, 20.597], [2.722, 2.352, 17.142], [1.092, 1.091, 16.88], [6.294, 0.913, 18.766], [6.29, 7.91, 22.412], [4.544, 2.335, 20.592], [6.296, 5.1, 22.354], [4.545, 3.807, 21.982], [1.254, 5.102, 18.297], [6.2, 6.265, 18.858], [9.797, 5.1, 22.359], [2.795, 5.102, 22.357], [2.795, 7.912, 22.409], [8.056, -0.196, 20.399], [1.047, 5.054, 20.4], [9.797, -0.15, 22.357], [7.891, 5.21, 18.343], [8.006, 1.119, 16.827], [8.045, 2.333, 20.597], [2.833, 6.239, 18.805], [6.462, 9.042, 17.682], [2.795, 3.735, 18.586], [1.044, 7.582, 20.598], [9.847, 6.07, 18.619], [4.54, 5.052, 18.342], [2.793, 6.472, 20.884], [6.292, 6.471, 20.885], [1.045, 9.057, 21.984], [6.941, 3.152, 15.341], [6.31, 3.821, 18.364], [8.704, 3.806, 17.174], [4.549, -0.192, 20.398], [9.796, 2.66, 22.406], [8.045, 9.056, 21.984], [6.293, 2.661, 22.408], [1.047, 2.332, 20.595], [1.047, 3.806, 21.984], [1.031, 10.099, 18.215], [2.797, 2.66, 22.408], [4.596, 6.432, 16.803], [6.329, 2.377, 17.009], [6.294, 1.223, 20.883], [9.784, 1.038, 18.699], [8.338, 2.053, 12.837], [8.048, 3.806, 21.983], [4.554, -0.444, 18.123], [4.588, 1.166, 16.815], [6.06, 7.703, 16.048], [9.796, 1.219, 20.882], [4.546, 5.057, 20.398], [2.858, 1.008, 18.714], [6.321, 5.908, 14.863], [2.863, 1.641, 14.759], [9.689, 3.5, 14.649], [6.442, 2.362, 13.625], [8.034, 4.855, 15.298], [1.226, 6.353, 16.673], [2.803, 7.758, 16.297], [0.704, 4.883, 15.202], [4.541, 7.067, 12.243], [10.464, 9.273, 13.394], [9.351, 0.378, 12.889], [4.24, 0.262, 15.086], [3.043, 3.027, 12.264], [7.854, 6.638, 16.866], [8.733, 7.502, 13.142], [5.916, 0.521, 14.122]]}, "run_times": ["melt and quench of 2 cells with the learned potential PET-MAD, 64 runs (160 atoms): 2,382 to 5,599 s each on 4 vCPUs (AMD EPYC, Intel Xeon).", "r²SCAN relaxation, 128 runs (160 atoms): 110 to 929 s each on 16 vCPUs (AMD EPYC, Intel Xeon).", "HSE06 single point, 4 runs (160 atoms): 426 to 671 s each on 16 vCPUs (AMD EPYC)."]}